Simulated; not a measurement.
{"formula": "Ir2ZnSn", "space_group": "I4/mmm", "property": "orbital make-up of the electronic states", "method": {"name": "r²SCAN, with Löwdin's projections of the states", "program": "our DFT code", "known_error": "In our tests on 61 crystals, our DFT code and VASP agreed within 0.05 eV on a centre and 1 point on a share nine times in ten, but another choice of orbitals often changes a share by 10 to 60% of itself, and typically moves a centre by 0.1 eV, or by 0.3 for an early metal's d and 0.7 for a metal's p."}, "notes": ["Our DFT code projects the states on free atoms' orbitals, made orthogonal by Löwdin's method, and our own script averages over energy, so counts and shares are approximate.", "A shell's centre is the mean energy of the middle 80% of its filled states, over all its element's atoms, and its marks are the means around their 10% and 90% points. Its count includes its share of the bonds, so a formally empty shell has one too.", "In our tests against measurement (in arXiv:1505.05245 and arXiv:2007.11150), r²SCAN put the d states of Zn and Cd 1.6 to 3.2 eV too high.", "Energies are from the Fermi level, and states are counted down to −12 eV, or −17 for Zn 3d, Sn 5s and Sn 5p. A shell may have gaps between its marks, so its centre is a mean and needn't be a level. Weight in a distant band can pull a mark far out, and the centre too.", "Densities of states are of both spins, and are converged to about 5%, except beside narrow peaks and in dips. Those at the Fermi level are averaged over about 0.1 eV, so beside a steep edge they take in its tail.", "The rest of the states lies in shells that aren't named, such as most elements' outer s, or in no orbital, as between the atoms. Most metals' empty p shells aren't projected on, so their neighbours' counts and shares take in part of that weight.", "These states are calculated without spin–orbit coupling, which would split Ir 5d and Sn 5p."], "values": {"filled_shells": {"Ir 5d": {"electrons_per_atom": 8.3, "centre_eV": -2.78, "lower_mark_eV": -5.6, "upper_mark_eV": -1.0}, "Zn 3d": {"electrons_per_atom": 10.0, "centre_eV": -7.51, "lower_mark_eV": -7.8, "upper_mark_eV": -6.6}, "Sn 5s": {"electrons_per_atom": 1.3, "centre_eV": -9.18, "lower_mark_eV": -10.9, "upper_mark_eV": -4.7}, "Sn 5p": {"electrons_per_atom": 2.9, "centre_eV": -5.05, "lower_mark_eV": -8.0, "upper_mark_eV": -1.9}}, "states_at_the_fermi_level_per_eV_per_atom": 0.25, "mean_states_per_eV_per_atom_in_ranges_from_the_fermi_level": {"−1.5 to 0 eV": 0.76, "−0.3 to 0 eV": 0.29, "0 to 0.3 eV": 0.24, "0 to 1.5 eV": 0.28}, "shares_at_the_fermi_level_percent": {"Ir 5d": 63, "Sn 5p": 15, "Sn 5s": 3, "Zn 3d": 1, "the rest": 19}, "states_at_the_fermi_level_per_eV_per_atom_of_its_element": {"Ir 5d": 0.32, "Zn 3d": 0.011, "Sn 5s": 0.029, "Sn 5p": 0.15}}, "structure": {"cell": {"a": 4.206, "c": 6.901}, "sites": [["Ir", "4d", 0, 0.5, 0.25], ["Zn", "2a", 0, 0, 0], ["Sn", "2b", 0, 0, 0.5]], "relaxed_in": "r²SCAN", "starting_structure": "a calculated one from the Alexandria database"}, "ground_state": {"method": "r²SCAN", "program": "our DFT code", "energy_above_hull_meV_per_atom": 61, "magnetic_order": "none"}, "notes_on_the_results": {"notes": ["Within 1.5 eV of the Fermi level the density of states, per eV and atom and averaged over about 0.1 eV, is highest (1.48) at −1.30 eV. It stays above half of that from −2.33 to −0.93 eV, which reaches beyond those 1.5 eV. Within 1.5 eV of the Fermi level it is lowest (0.22) at +0.65 eV."]}, "run_times": {"this_property": ["Our DFT code, r²SCAN single point with density of states (4 atoms, 10×10×10 k-mesh, 19×19×19 k-mesh for the density of states): 23 s on 4 vCPUs (AMD EPYC)."]}}